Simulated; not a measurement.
{"formula": "La6Mg23Ru", "space_group": "Fm-3m", "property": "orbital make-up of the electronic states", "method": {"name": "r²SCAN, with Löwdin's projections of the states", "program": "our DFT code", "known_error": "In our tests on 61 crystals, our DFT code and VASP agreed within 0.05 eV on a centre and 1 point on a share nine times in ten, but another choice of orbitals often changes a share by 10 to 60% of itself, and typically moves a centre by 0.1 eV, or by 0.3 for an early metal's d and 0.7 for a metal's p."}, "notes": ["Our DFT code projects the states on free atoms' orbitals, made orthogonal by Löwdin's method, and our own script averages over energy, so counts and shares are approximate.", "A shell's centre is the mean energy of the middle 80% of its filled states, over all its element's atoms, and its marks are the means around their 10% and 90% points. Its count includes its share of the bonds, so a formally empty shell has one too.", "Energies are from the Fermi level, and states are counted down to −12 eV, or −17 for La 5d. A shell may have gaps between its marks, so its centre is a mean and needn't be a level. Weight in a distant band can pull a mark far out, and the centre too.", "Densities of states are of both spins, and are converged to about 5%, except beside narrow peaks and in dips. Those at the Fermi level are averaged over about 0.1 eV, so beside a steep edge they take in its tail.", "The d shell of La is wide enough to take in part of the neighbours' states, so its weight in the filled states and at the Fermi level can be too high.", "The f shell of La is empty in the free atom, so its count is mixed in from other states, and its weight in the filled states and at the Fermi level depends much on the projection."], "caution": "Some of these results are doubtful; see the notes after them.", "structure": {"cell": {"a": 14.637}, "sites": [["La", "24e", 0.3042, 0, 0], ["Mg", "4a", 0, 0, 0], ["Mg", "24d", 0, 0.25, 0.25], ["Mg", "32f", 0.1213, 0.1213, 0.1213], ["Mg", "32f", 0.3263, 0.3263, 0.3263], ["Ru", "4b", 0.5, 0.5, 0.5]], "relaxed_in": "r²SCAN", "starting_structure": "a calculated one from the Alexandria database"}, "values": {"filled_shells": {"La 5d": {"electrons_per_atom": 2.7, "centre_eV": -1.42, "lower_mark_eV": -3.1, "upper_mark_eV": -0.2}, "La 4f": {"electrons_per_atom": 0.1, "centre_eV": -1.28, "lower_mark_eV": -2.5, "upper_mark_eV": -0.2}, "Ru 4d": {"electrons_per_atom": 7.4, "centre_eV": -2.22, "lower_mark_eV": -2.6, "upper_mark_eV": -1.7}}, "states_at_the_fermi_level_per_eV_per_atom": 0.66, "mean_states_per_eV_per_atom_in_ranges_from_the_fermi_level": {"−1.5 to 0 eV": 0.55, "−0.3 to 0 eV": 0.54, "0 to 0.3 eV": 0.7, "0 to 1.5 eV": 0.67}, "shares_at_the_fermi_level_percent": {"La 5d": 44, "La 4f": 3, "Ru 4d": 1, "the rest": 51}, "states_at_the_fermi_level_per_eV_per_atom_of_its_element": {"La 5d": 1.46, "La 4f": 0.11, "Ru 4d": 0.3}}, "ground_state": {"method": "r²SCAN", "program": "our DFT code", "energy_above_hull_meV_per_atom": 0, "magnetic_order": "none"}, "notes_on_the_results": {"notes": ["Within 1.5 eV of the Fermi level the density of states, per eV and atom and averaged over about 0.1 eV, is highest (0.89) at +1.10 eV. Within 1.5 eV of the Fermi level it is lowest (0.38) at −1.25 eV.", "The rest of the states lies in shells that aren't named, such as most elements' outer s, or in no orbital, as between the atoms. At the Fermi level it is so large that the named shells are a poor description. Most metals' empty p shells aren't projected on, so their neighbours' counts and shares take in part of that weight."]}, "run_times": {"this_property": ["Our DFT code, r²SCAN single point with density of states (30 atoms, 5×5×5 k-mesh, 8×8×8 k-mesh for the density of states): 84 s on 16 vCPUs (Intel Xeon)."]}}